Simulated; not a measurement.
{"material": "amorphous SiO₂/largely crystalline HfO₂ with an oxide layer of 50% Na and 50% Ti", "family": "dipole layers between amorphous silica and largely crystalline hafnia", "design": {"dopant": "Ti", "codopant": "Na", "share": 50}, "added_cations_1e14_per_cm2": {"Na": 3.63, "Ti": 3.63}, "method": "Learned potentials made this structure. NEP89 quenched the two films, and PET-MAD relaxed them, and then, with every mass set to 25 u, melted the middle of the stack at 5000 K, held it at 3200 K for 4.5 ps, cooled it to 1400 K in 9 ps and then to 100 K, and relaxed it. r²SCAN at 500 eV (PAW, Γ point, dipole correction) then relaxed it for up to 12 steps, towards 0.12 eV/Å. Atoms tagged 0 stayed where the potentials put them, and those tagged 2 moved as one body. The undoped stacks' and crystalline oxides' values were calculated beforehand in the DFT code, with the same PAW files. A threshold shift is the vacuum step of a blank, which is the same stack with a layer of HfO₂, less this stack's.", "check_against_measurements": "This method missed its check: for six elements, differences between mean shifts were 0.32 V off, where 0.25 was allowed and predicting no change gives 0.44. That supports a large change's direction, and not its size. The other quantities are unchecked. No measured shift was compared for Na. Measured with Ti alone, in other stacks: about +0.25 V for 1 nm of its oxide (Maeng et al., Applied Physics Letters 96, 082905, 2010).", "limits": "There is no silicon channel, gate metal or fixed charge, and the layer was put at the interface by hand. The potentials have no explicit long-range electrostatics. PET-MAD's energies favour large dipoles more than r²SCAN's do, so it probably exaggerates differences between layers. The slab's free faces can set its gap. The melt's height is fixed by an assumed volume for each oxide, which the added thickness mostly repeats.", "note": "This is one small glass. Its step scatters from glass to glass by 0.6 to 1.2 V, depending on the layer, so only the mean of many is a prediction. A state's shares are as the DFT code divides it among the atoms, and another division would give other shares.", "zero_of_the_shifts": "The blank only adds HfO₂ to HfO₂, which should shift nothing, yet its vacuum step lies 0.26 ± 0.05 V from that of the stack with no layer, for an unknown cause. So the zero of these shifts is unsure by about that much, and those from the blank were mostly more negative than the measured ones.", "threshold_shift_of_all_cells_V": {"mean": -0.97, "standard_error": 0.075, "cells": 127, "mean_from_the_stack_with_no_layer": -0.704}, "r2SCAN": {"vacuum_step_hafnia_less_silica_eV": -0.8, "slab_gap_eV": 2.993, "highest_filled_state_shares": {"O": 0.93, "Si": 0.05, "Hf": 0.0, "Na": 0.02, "Ti": 0.0}, "lowest_empty_state_shares": {"O": 0.21, "Si": 0.01, "Hf": 0.02, "Na": 0.0, "Ti": 0.75}, "threshold_shift_V": 0.026, "largest_force_left_eV_per_angstrom": 0.047, "dopants": {"Na": {"effective_coordination_number": 4.29, "oxygen_bond_angstrom": 2.354, "share_of_its_oxygens_on_Si": 0.62, "share_of_its_oxygens_on_Hf": 0.44}, "Ti": {"effective_coordination_number": 4.11, "oxygen_bond_angstrom": 1.834, "share_of_its_oxygens_on_Si": 0.38, "share_of_its_oxygens_on_Hf": 0.56}}, "Si_O_Si_bridges": 43, "oxygens_on_one_Si": 10, "O_O_bonds": 0}, "structure_from_the_learned_potentials": {"cell_angstrom": [10.5, 10.5, 29.0], "elements": "O O O O O O Si O O O O Si O Si O O O O O O Si Si O O O Si O O Si Si O O Si O O O Si Si O O O Si O Si O Si O O O O O Si Si Si O O Si Si O Si O Si O Si O O O Si O O O Si O O O Hf O O O Hf Hf Hf O O O Hf Hf O O O O O O O O O O O Hf O O Hf O Hf O Hf O O Hf Hf O O Hf O O Hf Hf Hf O O O O O Hf Hf Hf O O O O O O Hf O O O Hf Hf O O Hf Hf O O O Na Na Na Na O O O O O O O Ti Ti Ti O O Ti", "tags": "100011010110110101000100011010111101001101001011100110001101101100100010121122221211212212122221111112212112212121122112222121111212211211122212111111111111111111", "positions_angstrom": [[0.079, 5.95, 12.924], [0.661, 9.747, 8.376], [6.392, 0.08, 6.111], [7.056, 6.276, 8.001], [9.019, 1.722, 12.261], [6.551, 4.464, 9.849], [3.548, 4.322, 8.623], [6.367, 1.927, 17.529], [1.014, 5.761, 5.753], [2.417, 8.611, 10.238], [7.037, 5.766, 12.151], [2.032, 4.522, 6.052], [4.406, 7.231, 11.387], [6.514, 9.502, 10.14], [0.21, 8.219, 6.258], [8.754, 2.258, 9.71], [8.786, 9.761, 7.101], [3.522, 5.444, 9.747], [6.623, 9.384, 8.525], [3.448, 2.837, 9.27], [7.683, 5.137, 8.932], [3.76, 8.717, 11.141], [4.848, 4.446, 7.654], [6.923, 8.059, 6.176], [3.56, 4.6, 5.4], [10.308, 6.201, 9.786], [4.826, 4.552, 11.819], [0.083, 6.417, 8.164], [1.656, 9.985, 9.674], [8.781, 2.547, 8.125], [7.118, 8.208, 10.914], [2.546, 5.662, 12.231], [1.786, 8.768, 16.18], [3.395, 9.428, 12.523], [0.452, 0.403, 5.998], [1.217, 3.512, 12.818], [10.4, 6.648, 6.554], [6.131, 1.59, 6.678], [0.648, 4.94, 10.529], [8.702, 7.648, 12.881], [1.228, 3.154, 5.603], [1.087, 4.996, 12.15], [7.602, 1.926, 7.238], [0.953, 1.858, 6.564], [10.474, 7.461, 10.798], [5.069, 4.354, 6.047], [8.756, 5.774, 9.943], [4.967, 9.585, 10.52], [6.99, 2.931, 11.791], [2.431, 1.623, 7.174], [10.278, 2.245, 7.618], [3.346, 10.102, 13.958], [7.994, 1.748, 11.038], [3.51, 1.493, 8.366], [5.62, 2.829, 5.726], [5.017, 1.381, 7.832], [7.215, 7.4, 12.34], [6.392, 4.451, 11.465], [8.871, 6.285, 6.068], [3.836, 5.734, 11.302], [0.915, 0.386, 10.711], [7.275, 6.494, 6.409], [8.724, 2.314, 15.099], [10.28, 7.519, 12.47], [2.263, 4.556, 7.664], [8.531, 4.134, 7.993], [7.203, 0.414, 10.625], [10.399, 9.663, 6.93], [6.222, 5.468, 5.654], [3.064, 0.186, 9.175], [0.49, 8.633, 13.293], [7.186, 9.444, 6.99], [7.555, 9.16, 19.627], [4.041, 10.208, 23.588], [3.833, 9.053, 19.826], [7.341, 5.537, 18.137], [9.278, 2.562, 21.586], [7.538, 7.768, 23.542], [7.543, 10.211, 23.59], [5.789, 3.809, 23.17], [5.826, 2.53, 19.449], [7.54, 1.151, 22.065], [0.784, 3.852, 18.004], [7.399, 0.239, 13.594], [4.039, 2.515, 23.537], [9.269, 7.977, 19.436], [4.044, 6.396, 22.064], [9.29, 0.032, 21.776], [10.122, 4.86, 15.903], [4.038, 4.959, 23.596], [0.605, 9.147, 19.403], [2.284, 2.555, 21.585], [0.544, 4.955, 23.6], [9.286, 7.809, 21.584], [5.792, 0.032, 21.773], [7.358, 1.329, 19.857], [5.98, 4.525, 19.304], [5.783, 4.742, 16.73], [2.262, 2.611, 17.36], [7.605, 6.595, 19.914], [9.47, 1.286, 17.84], [5.793, 9.061, 23.162], [5.786, 2.559, 21.582], [4.356, 5.476, 18.22], [7.539, 4.96, 23.6], [0.443, 5.86, 17.338], [3.872, 3.53, 18.143], [0.534, 2.513, 23.54], [9.288, 3.81, 23.174], [5.734, 8.248, 19.533], [5.792, 5.28, 21.78], [2.471, 6.2, 17.952], [7.54, 6.399, 22.07], [4.059, 6.551, 19.939], [7.254, 9.754, 16.114], [2.294, 9.058, 23.163], [0.544, 6.393, 22.068], [7.543, 0.101, 18.056], [5.772, 6.991, 17.957], [2.3, 7.804, 21.578], [7.533, 2.517, 23.543], [4.048, 7.766, 23.536], [9.292, 5.283, 21.788], [2.255, 7.747, 19.433], [4.04, 1.146, 22.062], [9.622, 3.092, 16.666], [0.496, 6.587, 19.802], [9.128, 6.641, 17.856], [1.748, 1.02, 18.474], [0.549, 7.764, 23.534], [3.817, 1.309, 16.812], [2.292, 5.277, 21.778], [9.291, 9.062, 23.168], [9.185, 9.306, 17.84], [2.614, 8.891, 17.61], [0.542, 10.204, 23.593], [5.206, 2.879, 16.151], [3.727, 0.045, 18.406], [5.607, 9.866, 18.213], [2.288, 0.029, 21.774], [0.539, 1.145, 22.067], [2.29, 3.809, 23.17], [4.239, 1.35, 19.865], [5.793, 7.808, 21.578], [6.122, 2.69, 14.447], [0.238, 0.204, 12.74], [0.603, 2.502, 10.537], [9.865, 3.846, 19.87], [9.48, 8.572, 15.23], [3.242, 3.416, 15.394], [0.899, 7.436, 16.185], [2.446, 0.975, 13.839], [6.31, 8.047, 13.53], [8.448, 3.929, 18.046], [0.733, 10.02, 16.243], [2.813, 8.983, 14.992], [6.396, 9.612, 14.557], [1.995, 2.66, 14.314], [0.203, 10.414, 17.953], [4.809, 10.485, 14.518], [0.937, 2.324, 15.752], [7.672, 2.006, 13.737]]}, "structure_after_r2SCAN": {"cell_angstrom": [10.5, 10.5, 29.0], "elements": "O O O O O O Si O O O O Si O Si O O O O O O Si Si O O O Si O O Si Si O O Si O O O Si Si O O O Si O Si O Si O O O O O Si Si Si O O Si Si O Si O Si O Si O O O Si O O O Si O O O Hf O O O Hf Hf Hf O O O Hf Hf O O O O O O O O O O O Hf O O Hf O Hf O Hf O O Hf Hf O O Hf O O Hf Hf Hf O O O O O Hf Hf Hf O O O O O O Hf O O O Hf Hf O O Hf Hf O O O Na Na Na Na O O O O O O O Ti Ti Ti O O Ti", "tags": "100011010110110101000100011010111101001101001011100110001101101100100010121122221211212212122221111112212112212121122112222121111212211211122212111111111111111111", "positions_angstrom": [[0.016, 5.811, 12.891], [0.661, 9.747, 8.376], [6.392, 0.08, 6.111], [7.056, 6.276, 8.001], [8.94, 1.596, 12.259], [6.539, 4.437, 9.816], [3.548, 4.322, 8.623], [6.154, 1.631, 17.441], [1.014, 5.761, 5.753], [2.431, 8.546, 10.151], [7.032, 5.677, 12.12], [2.032, 4.522, 6.052], [4.365, 7.147, 11.414], [6.487, 9.45, 10.136], [0.21, 8.219, 6.258], [8.744, 2.222, 9.706], [8.786, 9.761, 7.101], [3.501, 5.43, 9.753], [6.623, 9.384, 8.525], [3.448, 2.837, 9.27], [7.683, 5.137, 8.932], [3.73, 8.623, 11.114], [4.848, 4.446, 7.654], [6.923, 8.059, 6.176], [3.56, 4.6, 5.4], [10.316, 6.148, 9.776], [4.804, 4.474, 11.802], [0.083, 6.417, 8.164], [1.672, 9.946, 9.663], [8.781, 2.547, 8.125], [7.099, 8.148, 10.894], [2.5, 5.528, 12.232], [1.574, 8.493, 16.076], [3.308, 9.294, 12.494], [0.452, 0.403, 5.998], [1.122, 3.367, 12.743], [10.4, 6.648, 6.554], [6.131, 1.59, 6.678], [0.626, 4.852, 10.485], [8.678, 7.563, 12.847], [1.228, 3.154, 5.603], [1.037, 4.868, 12.115], [7.602, 1.926, 7.238], [0.953, 1.858, 6.564], [10.508, 7.383, 10.812], [5.069, 4.354, 6.047], [8.753, 5.764, 9.946], [4.942, 9.506, 10.526], [6.951, 2.867, 11.745], [2.431, 1.623, 7.174], [10.278, 2.245, 7.618], [3.191, 9.912, 13.948], [7.956, 1.689, 11.012], [3.51, 1.493, 8.366], [5.62, 2.829, 5.726], [5.017, 1.381, 7.832], [7.193, 7.308, 12.303], [6.364, 4.384, 11.428], [8.871, 6.285, 6.068], [3.798, 5.653, 11.32], [0.926, 0.29, 10.743], [7.275, 6.494, 6.409], [8.524, 1.962, 15.092], [10.262, 7.393, 12.474], [2.263, 4.556, 7.664], [8.531, 4.134, 7.993], [7.155, 0.372, 10.587], [10.399, 9.663, 6.93], [6.222, 5.468, 5.654], [3.064, 0.186, 9.175], [0.474, 8.485, 13.323], [7.186, 9.444, 6.99], [7.339, 8.853, 19.55], [3.832, 9.874, 23.482], [3.624, 8.74, 19.728], [7.131, 5.249, 18.021], [9.068, 2.227, 21.48], [7.328, 7.434, 23.436], [7.334, 9.876, 23.484], [5.579, 3.475, 23.064], [5.598, 2.25, 19.357], [7.33, 0.816, 21.959], [0.574, 3.562, 17.94], [7.186, 0.065, 13.448], [3.829, 2.181, 23.431], [9.053, 7.672, 19.339], [3.834, 6.061, 21.958], [9.081, -0.303, 21.67], [9.934, 4.548, 15.818], [3.828, 4.624, 23.49], [0.392, 8.831, 19.332], [2.074, 2.221, 21.479], [0.334, 4.621, 23.494], [9.076, 7.475, 21.478], [5.583, -0.302, 21.667], [7.138, 1.035, 19.76], [5.781, 4.239, 19.193], [5.576, 4.44, 16.623], [2.059, 2.312, 17.321], [7.405, 6.281, 19.804], [9.302, 1.005, 17.808], [5.583, 8.726, 23.056], [5.577, 2.224, 21.476], [4.156, 5.176, 18.099], [7.329, 4.626, 23.494], [0.237, 5.576, 17.243], [3.702, 3.217, 18.068], [0.324, 2.179, 23.434], [9.078, 3.476, 23.068], [5.522, 7.938, 19.438], [5.582, 4.945, 21.674], [2.272, 5.893, 17.832], [7.331, 6.064, 21.964], [3.845, 6.23, 19.829], [7.129, 9.584, 16.013], [2.084, 8.723, 23.057], [0.335, 6.058, 21.962], [7.339, -0.175, 18.012], [5.563, 6.696, 17.852], [2.09, 7.47, 21.472], [7.323, 2.183, 23.437], [3.838, 7.432, 23.43], [9.082, 4.949, 21.682], [2.057, 7.425, 19.331], [3.83, 0.812, 21.956], [9.435, 2.794, 16.623], [0.282, 6.27, 19.674], [8.91, 6.364, 17.727], [1.557, 0.722, 18.411], [0.339, 7.429, 23.428], [3.588, 1.019, 16.731], [2.082, 4.943, 21.672], [9.082, 8.728, 23.062], [8.976, 9.025, 17.769], [2.374, 8.596, 17.528], [0.332, 9.87, 23.487], [5.003, 2.578, 16.064], [3.534, -0.272, 18.303], [5.411, 9.542, 18.098], [2.079, -0.305, 21.668], [0.33, 0.811, 21.961], [2.08, 3.475, 23.064], [4.04, 1.026, 19.756], [5.583, 7.474, 21.472], [5.946, 2.471, 14.361], [0.089, 0.021, 12.704], [0.547, 2.389, 10.563], [9.648, 3.526, 19.776], [9.26, 8.357, 15.214], [3.052, 3.179, 15.329], [0.704, 7.148, 16.066], [2.266, 0.764, 13.811], [6.25, 7.874, 13.496], [8.236, 3.635, 17.962], [0.517, 9.74, 16.165], [2.679, 8.766, 14.961], [6.245, 9.451, 14.489], [1.803, 2.448, 14.27], [0.013, 10.11, 17.897], [4.646, 10.323, 14.519], [0.756, 2.057, 15.698], [7.51, 1.814, 13.687]]}, "run_times": ["melt and quench of 2 cells with the learned potential PET-MAD, 64 runs (162 atoms): 1,758 to 5,861 s each on 4 vCPUs (AMD EPYC, Intel Xeon).", "r²SCAN relaxation, 127 runs (162 atoms): 90 to 885 s each on 16 vCPUs (AMD EPYC, Intel Xeon).", "HSE06 single point, 4 runs (162 atoms): 445 to 780 s each on 16 vCPUs (AMD EPYC, Intel Xeon)."]}